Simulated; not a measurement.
{"formula": "AlN", "space_group": "R3m", "property": "lattice thermal conductivity", "of": {"temperature_K": 600}, "method": {"name": "the phonons' Boltzmann equation with three-phonon, four-phonon and isotope scattering, and wave-like tunnelling between branches, on forces from r²SCAN", "program": "The DFT code, phono3py 4.13 and FourPhonon 1.3, with our own scripts for the force constants", "known_error": "In our test of r²SCAN near 300 K on 44 crystals that are bonded in three dimensions, it lay typically 13% above single crystals' measured values and 50% above polycrystals', and one in ten was off by a factor of 2."}, "notes": ["The conductivity is a mean over directions, for the perfect lattice as it is at 0 K, whether or not that survives to this temperature.", "The force constants were fitted to the forces in 142 randomly displaced supercells, with Born charges found by perturbation theory with r²SCAN.", "The strongest bonds set the cubic forces' share, which says little of a loosely held atom.", "The carriers' medians are weighted by the heat that each mode carries, and that of the free path needn't be the product of the other two. These medians follow whichever modes still carry the heat, so more scattering can raise them.", "Branches are counted from the lowest at each wavevector.", "The phonons' mesh has 867 wavevectors, and a listed mode's share of the heat is that of all its equivalent wavevectors together. The modes nearest Γ also stand for the longer waves that the mesh misses, so their shares, and those of the lowest frequencies, depend on the mesh.", "Tunnelling between branches is in the conductivity, and is left out of the shares of the heat and of the medians.", "The grains' walls are taken to scatter every phonon. The values by axis within one grain include tunnelling.", "An element's sites are numbered in the order in which the structure lists them.", "Wavevectors q are in the reciprocal axes of the conventional cell.", "The remaining notes are on the crystal's structure and ground state.", "The gap in r²SCAN is typically 20 to 30% too narrow, by our tests."], "caution": "The crystal's structure or ground state is in some doubt; see the notes after the results.", "structure": {"cell": {"a": 3.096, "c": 37.681}, "sites": [["Al", "3a", 0, 0, 0], ["Al", "3a", 0, 0, 0.1332], ["Al", "3a", 0, 0, 0.2664], ["Al", "3a", 0, 0, 0.5329], ["Al", "3a", 0, 0, 0.733], ["N", "3a", 0, 0, 0.0828], ["N", "3a", 0, 0, 0.216], ["N", "3a", 0, 0, 0.4828], ["N", "3a", 0, 0, 0.6829], ["N", "3a", 0, 0, 0.9496]], "relaxed_in": "r²SCAN", "starting_structure": "a calculated one from the Open Quantum Materials Database"}, "values": {"conductivity_W_per_m_K": 90, "conductivity_by_axis_W_per_m_K": {"a": 98, "b": 98, "c": 74}, "isotopically_pure_conductivity_W_per_m_K": 90, "conductivity_in_100_nm_grains_W_per_m_K": 52, "conductivity_by_axis_within_one_100_nm_grain_W_per_m_K": {"a": 57, "b": 57, "c": 41}, "frequency_below_which_heat_is_carried_in_100_nm_grains_cm-1": {"50%": 273, "90%": 478}, "percent_of_heat_by_the_lowest_three_branches_in_100_nm_grains": 31, "lattice_thermal_diffusivity_mm2_per_s": 26, "isochoric_heat_capacity_MJ_per_m3_K": 3.43, "heat_carriers": {"median_free_path_nm": 53, "median_speed_km_per_s": 5.8, "median_lifetime_ps": 8.8, "percent_of_heat_capacity_that_carries_half_the_heat": 4.6}, "frequency_below_which_heat_is_carried_cm-1": {"50%": 215, "90%": 436}, "percent_of_heat_by_frequency_cm-1": {"0 to 100": 17, "100 to 200": 28, "200 to 300": 28, "300 to 400": 15, "400 to 500": 8, "500 to 600": 3, "over 600": 2}, "percent_of_heat_by_branch": {"1": 15, "2": 15, "3": 13, "4": 11, "5": 8, "6": 5, "7 to 30": 33}, "modes_that_carry_the_most_heat": [{"branch": 3, "at": "q = (1/17, 0, 0)", "equivalent_wavevectors": 6, "frequency_cm-1": 82, "speed_km_per_s": 11, "lifetime_ps": 73, "percent_of_heat": 4.3}, {"branch": 4, "at": "q = (0, 1/17, 1)", "equivalent_wavevectors": 6, "frequency_cm-1": 120, "speed_km_per_s": 10, "lifetime_ps": 42, "percent_of_heat": 2.3}, {"branch": 2, "at": "q = (1/17, 0, 0)", "equivalent_wavevectors": 6, "frequency_cm-1": 46, "speed_km_per_s": 6.2, "lifetime_ps": 110, "percent_of_heat": 2.1}, {"branch": 1, "at": "q = (1/17, 0, 0)", "equivalent_wavevectors": 6, "frequency_cm-1": 44, "speed_km_per_s": 6.0, "lifetime_ps": 110, "percent_of_heat": 2.0}, {"branch": 4, "at": "q = (1/17, 0, 1)", "equivalent_wavevectors": 6, "frequency_cm-1": 122, "speed_km_per_s": 9.8, "lifetime_ps": 37, "percent_of_heat": 1.8}, {"branch": 1, "at": "q = (1/17, 1/17, 1)", "equivalent_wavevectors": 12, "frequency_cm-1": 98, "speed_km_per_s": 6.5, "lifetime_ps": 35, "percent_of_heat": 1.2}, {"branch": 5, "at": "q = (1/17, 1/17, 1)", "equivalent_wavevectors": 12, "frequency_cm-1": 161, "speed_km_per_s": 9.7, "lifetime_ps": 16, "percent_of_heat": 1.2}, {"branch": 1, "at": "q = (1/17, 0, 1)", "equivalent_wavevectors": 6, "frequency_cm-1": 67, "speed_km_per_s": 5.8, "lifetime_ps": 63, "percent_of_heat": 1.1}], "heat_capacity_weighted_anharmonic_linewidth_percent_of_frequency": 0.49, "cubic_forces_at_classical_thermal_displacements_percent_of_harmonic": 16, "four_phonon_percent_of_heat_carrying_phonons_scattering": 5, "tunnelling_percent_of_conductivity": 1}, "ground_state": {"method": "r²SCAN", "program": "dft", "energy_above_hull_meV_per_atom": 16, "magnetic_order": "none"}, "notes_on_the_results": {"notes": ["The conductivity would be 6% higher without four-phonon scattering, and 7% lower in the relaxation-time approximation.", "Our own correction for the longest sound waves, which phono3py's mesh samples poorly, gives 8% of the conductivity.", "By the fitted force constants, the lowest optical mode at Γ is 144 cm⁻¹, moving the atoms mostly perpendicular to c, with 68% of its kinetic energy on Al (27% on Al4 and 22% on Al5) and 32% on N (13% on N2); and the lowest mode of the waves that double the cell, at q = (0, 0, 3/2), is 77 cm⁻¹, moving the atoms mostly perpendicular to c, with 66% of its kinetic energy on Al (27% on Al4 and 18% on Al2) and 34% on N (13% on N2 and 10% on N3). A mode can be low because its atoms are heavy, so these shares needn't show which atom is held most loosely.", "A separate calculation of its harmonic spectrum, by frozen waves, found no imaginary mode at its own wavevectors.", "The remaining notes are on the crystal's structure and ground state.", "The crystal lies 16 meV per atom above another structure of this formula, a measured one (COD 9008860) in space group P6_3mc."]}, "run_times": {"this_property": ["Drawing of randomly displaced supercells: 1 s on 4 vCPUs (AMD EPYC).", "r²SCAN single point, 142 runs: from 5 s (30 atoms, 9 k-points) to 15 s (40 atoms, 12 k-points) on 4 vCPUs (AMD EPYC), summing to 20 min.", "r²SCAN single point, 4 runs: from 6 s (30 atoms, 32 k-points) to 10 s (50 atoms, 24 k-points) on 16 vCPUs (AMD EPYC), summing to 31 s.", "r²SCAN DFPT permittivity and Born charges with their ground state (10 atoms, 121 k-points, further k-points of its own for the field's response): 7 s on 16 vCPUs (AMD EPYC).", "phono3py and FourPhonon, phonon Boltzmann transport with three-phonon scattering and randomly sampled four-phonon processes, after a fit of force constants to given forces (10 atoms, 867 three-phonon q-points): 2.3 min on 16 vCPUs (Intel Xeon).", "Together these used 2.1 vCPU-hours."]}}